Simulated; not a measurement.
{"formula": "NdMnO3", "space_group": "Pnma", "property": "magnetic ground state among collinear orders", "method": {"name": "r²SCAN+U (U = 1.7 eV on Mn)", "program": "our DFT code", "known_error": "On oxides and halides with a U in our tests, it told rightly whether a magnet has a net moment or is an antiferromagnet in 158 of 184, missed measured ordered moments by 0.3 μB on average, and gave an order to 10 of 11 that really have none. Its competing phases and elements may have used one too. Put on one zero, their energies agreed within 0.13 meV per atom in nine of ten, but about one magnetic run in fifty ended in another state."}, "notes": ["The moments are spins alone, and a site's is that within a sphere whose radius is about 0.4 of its atom's shortest bond.", "A label such as O2 counts that element's sites, in the structure's order.", "Nd is calculated as trivalent, with its 4f electrons held in the core, so their moment and levels are left out. Its PAW file is pslibrary's, regenerated with an added f projector that was set by agreement with VASP.", "In our tests on oxides, the gap in r²SCAN with a U missed measured ones by 0.5 eV on average, and was about as often too wide as too narrow."], "caution": "Some of these results are doubtful; see the notes after them.", "structure": {"cell": {"a": 5.852, "b": 7.595, "c": 5.435}, "sites": [["Nd", "4c", 0.0709, 0.25, 0.4853], ["Mn", "4a", 0, 0, 0], ["O", "4c", 0.4769, 0.25, 0.5907], ["O", "8d", 0.1838, 0.5456, 0.7145]], "relaxed_in": "r²SCAN+U (U = 1.7 eV on Mn)", "starting_structure": "a calculated one from the Materials Project"}, "values": {"magnetic_order_without_4f_moments": "ferromagnetic", "kind_of_order_is_decided_in_this_method": true, "net_moment_without_4f_moments_μB_per_formula_unit": 4.0, "magnetisation_without_4f_moments_T": 0.77, "site_moments_without_4f_moments_μB": {"Mn": 3.36, "O2": 0.03}, "list_of_orders": [{"order": "parallel spins", "energy_meV_per_magnetic_atom": 0}, {"order": "spins opposed in half of the Mn–Mn pairs at 3.80 Å, none at 3.99 Å and none at 5.44 Å", "energy_meV_per_magnetic_atom": 3.6}, {"order": "spins opposed in all of the Mn–Mn pairs at 3.80 Å, none at 3.99 Å and none at 5.44 Å", "energy_meV_per_magnetic_atom": 6.3}, {"order": "spins opposed in none of the Mn–Mn pairs at 3.80 Å, 1/4 at 3.99 Å and half at 5.44 Å", "energy_meV_per_magnetic_atom": 13.6}, {"order": "spins opposed in all of the Mn–Mn pairs at 3.80 Å, all at 3.99 Å and none at 5.44 Å", "energy_meV_per_magnetic_atom": 74}]}, "measured": ["The measured magnetic order of its Mn atoms is antiferromagnetic, in an A-type pattern, by neutron diffraction, at low temperature (quoted by Mihalik et al., Physical Review B, 2017).", "A real order can be non-collinear, or repeat over a longer distance than any of the few arrangements that are calculated."], "ground_state": {"method": "r²SCAN+U", "program": "our DFT code", "energy_above_hull_meV_per_atom": 0}, "notes_on_the_results": {"notes": ["By their coarse meshes of k-points, the list's energies can be several meV off.", "The crystal's relaxation began in space group P2_1/c with 20 atoms in the primitive cell, and ended within 0.03 Å of the higher symmetry of space group Pnma.", "The pairs that O bridges at over 140° are Mn–O–Mn at 3.80 Å (150°) and 3.99 Å (150°).", "This is the lowest state found from 18 collinear starts. The list's distances and energies, per Mn, are from rougher runs with fewer k-points, on the structure relaxed from parallel spins. With the two compared states relaxed and with the full k-points, the best other state of short period lies 5.6 meV per Mn higher. An order that turns over less often, as with two layers up and two down, lies closer to parallel spins, at +3.4 meV per Mn with the full k-points, but isn't counted as the best other state. The gap depends on the magnetic order: on the k-points of the final runs in r²SCAN+U, an order with opposed spins at +5.6 meV per Mn has a gap about 1.1 eV wider than the given order's. The list leaves out further states, from +26 up.", "The electrons with a U may settle in several states, and this is the lowest that a search found in this cell."]}}